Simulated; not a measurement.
{"material": "amorphous SiO₂/largely crystalline HfO₂ with an oxide layer of 75% Ta and 25% Mg", "family": "dipole layers between amorphous silica and largely crystalline hafnia", "design": {"dopant": "Mg", "codopant": "Ta", "share": 75}, "added_cations_1e14_per_cm2": {"Mg": 1.81, "Ta": 5.44}, "method": "Learned potentials made this structure. NEP89 quenched the two films, and PET-MAD relaxed them, and then, with every mass set to 25 u, melted the middle of the stack at 5000 K, held it at 3200 K for 4.5 ps, cooled it to 1400 K in 9 ps and then to 100 K, and relaxed it. r²SCAN at 500 eV (PAW, Γ point, dipole correction) then relaxed it for up to 12 steps, towards 0.12 eV/Å. Atoms tagged 0 stayed where the potentials put them, and those tagged 2 moved as one body. The undoped stacks' and crystalline oxides' values were calculated beforehand in the DFT code, with the same PAW files. A threshold shift is the vacuum step of a blank, which is the same stack with a layer of HfO₂, less this stack's.", "check_against_measurements": "This method missed its check: for six elements, differences between mean shifts were 0.32 V off, where 0.25 was allowed and predicting no change gives 0.44. That supports a large change's direction, and not its size. The other quantities are unchecked.", "limits": "There is no silicon channel, gate metal or fixed charge, and the layer was put at the interface by hand. The potentials have no explicit long-range electrostatics. PET-MAD's energies favour large dipoles more than r²SCAN's do, so it probably exaggerates differences between layers. The slab's free faces can set its gap. The melt's height is fixed by an assumed volume for each oxide, which the added thickness mostly repeats.", "note": "This is one small glass. Its step scatters from glass to glass by 0.6 to 1.2 V, depending on the layer, so only the mean of many is a prediction. A state's shares are as the DFT code divides it among the atoms, and another division would give other shares.", "zero_of_the_shifts": "The blank only adds HfO₂ to HfO₂, which should shift nothing, yet its vacuum step lies 0.26 ± 0.05 V from that of the stack with no layer, for an unknown cause. So the zero of these shifts is unsure by about that much, and those from the blank were mostly more negative than the measured ones. This layer's mean shift is negative from the blank and positive from the stack with no layer, so the calculation doesn't show which way it moves a threshold.", "threshold_shift_of_all_cells_V": {"mean": -0.148, "standard_error": 0.067, "cells": 127, "mean_from_the_stack_with_no_layer": 0.116}, "r2SCAN": {"vacuum_step_hafnia_less_silica_eV": -1.014, "slab_gap_eV": 3.806, "highest_filled_state_shares": {"O": 0.95, "Si": 0.0, "Hf": 0.04, "Ta": 0.01, "Mg": 0.0}, "lowest_empty_state_shares": {"O": 0.37, "Si": 0.01, "Hf": 0.04, "Ta": 0.56, "Mg": 0.01}, "threshold_shift_V": -0.536, "largest_force_left_eV_per_angstrom": 0.189, "dopants": {"Mg": {"effective_coordination_number": 4.83, "oxygen_bond_angstrom": 2.058, "share_of_its_oxygens_on_Si": 0.33, "share_of_its_oxygens_on_Hf": 0.67}, "Ta": {"effective_coordination_number": 4.89, "oxygen_bond_angstrom": 1.944, "share_of_its_oxygens_on_Si": 0.19, "share_of_its_oxygens_on_Hf": 0.7}}, "Si_O_Si_bridges": 42, "oxygens_on_one_Si": 12, "O_O_bonds": 0}, "structure_from_the_learned_potentials": {"cell_angstrom": [10.5, 10.5, 29.0], "elements": "O O Si O O O O O O O Si O O O Si Si O O Si Si O O Si Si O O Si O Si Si O Si Si Si Si Si O Si Si O Si O Si O O O O O Si O O O O O O Si O O O O O O O Si O O Si O O O O O Hf O O Hf O O O O O Hf Hf Hf O Hf O O O O Hf O O O Hf O O Hf Hf O O O O O O O Hf O O O Hf Hf Hf O O O O O O O O Hf O O O Hf Hf Hf O Hf O Hf O O Hf O O O O Hf Hf Hf O O O O Ta O O Ta O O O O O O Mg O Ta O O O O O Ta Ta O Mg Ta", "tags": "0101110100101101000010010111110001110000000001010000111101111101111110002112122122111122222122111122112112122111211221212211211212222112112212211111111111111111111111111", "positions_angstrom": [[8.918, 8.432, 8.196], [0.793, 8.589, 10.748], [9.775, 1.052, 6.962], [6.86, 9.531, 9.578], [8.966, 9.374, 10.758], [5.377, 0.779, 10.932], [4.837, 8.443, 7.794], [1.508, 1.802, 13.673], [6.283, 1.078, 8.41], [0.777, 1.049, 6.375], [5.386, 1.562, 12.318], [5.702, 6.305, 5.366], [0.507, 0.617, 10.96], [5.142, 6.596, 9.823], [7.134, 6.383, 6.238], [2.992, 2.179, 14.073], [3.78, 4.45, 5.111], [2.109, 9.531, 5.25], [1.842, 8.138, 6.092], [5.511, 2.351, 7.764], [8.453, 4.961, 16.496], [2.535, 3.349, 7.064], [4.111, 5.93, 5.761], [8.012, 2.608, 11.831], [6.579, 3.515, 7.541], [2.976, 3.699, 14.638], [0.469, 1.562, 9.686], [2.752, 9.112, 12.254], [10.364, 9.71, 11.434], [8.161, 8.557, 9.641], [4.159, 5.885, 7.385], [8.142, 3.76, 7.264], [2.794, 3.078, 8.634], [2.503, 8.791, 13.841], [1.751, 5.419, 10.594], [9.567, 4.269, 10.104], [8.94, 2.442, 6.663], [2.239, 0.499, 5.948], [9.228, 8.556, 6.605], [8.087, 7.658, 5.836], [5.133, 6.892, 8.228], [8.111, 5.044, 6.238], [3.501, 2.99, 5.8], [4.367, 2.756, 8.833], [4.866, 2.257, 6.29], [8.509, 4.068, 11.336], [2.849, 6.98, 5.443], [6.117, 5.849, 12.327], [3.508, 9.333, 8.123], [3.264, 0.193, 7.229], [6.653, 6.576, 7.78], [2.259, 8.384, 7.66], [7.624, 7.183, 10.365], [0.006, 2.978, 10.236], [1.96, 4.93, 12.12], [2.395, 8.463, 10.793], [0.204, 7.961, 6.148], [2.417, 4.382, 9.525], [7.794, 1.52, 10.607], [10.446, 5.05, 18.09], [10.199, 9.867, 13.018], [3.998, 2.276, 12.746], [8.663, 4.085, 8.774], [6.639, 0.587, 9.901], [3.266, 9.374, 9.735], [0.122, 5.506, 10.225], [6.169, 6.897, 11.054], [1.949, 1.784, 9.095], [2.533, 6.863, 10.5], [9.102, 10.183, 6.353], [2.8, 1.732, 5.017], [9.939, 0.973, 8.582], [10.339, 7.966, 23.556], [3.476, 5.846, 17.608], [8.643, 0.071, 20.408], [6.839, 2.719, 23.558], [2.843, 10.096, 17.994], [1.592, 4.012, 23.93], [3.339, 1.243, 22.169], [2.934, 3.104, 17.922], [10.337, 9.218, 21.972], [3.339, 2.717, 23.556], [8.831, 6.371, 18.707], [1.611, 6.333, 18.176], [5.533, 3.27, 15.333], [3.79, 4.138, 16.592], [8.589, 1.573, 23.983], [3.339, 6.494, 22.171], [6.84, 6.493, 22.17], [8.587, 9.262, 23.93], [8.589, 5.381, 22.458], [0.174, 7.35, 19.298], [10.34, 6.496, 22.166], [1.588, 1.571, 23.98], [1.225, 9.757, 16.772], [10.031, 2.619, 15.833], [1.655, 2.493, 20.361], [10.141, 9.19, 19.905], [3.339, 7.968, 23.557], [5.089, 1.571, 23.982], [1.279, 7.878, 16.956], [6.82, 8.017, 14.672], [10.338, 1.245, 22.17], [1.729, 5.081, 20.014], [1.613, 5.134, 16.246], [5.09, 6.821, 23.982], [1.899, 5.445, 14.034], [6.838, 9.217, 21.974], [10.338, 3.968, 21.976], [10.325, 10.237, 18.221], [6.579, 3.795, 19.687], [10.254, 1.029, 14.115], [6.84, 7.966, 23.557], [1.589, 9.984, 20.352], [5.673, 6.831, 16.616], [5.085, 4.012, 23.931], [8.586, 4.013, 23.932], [8.344, 8.057, 19.87], [6.839, 1.244, 22.17], [5.0, 10.208, 20.259], [8.591, 6.821, 23.983], [5.089, 0.131, 22.457], [8.841, 4.846, 20.245], [6.968, 5.796, 18.983], [3.339, 3.968, 21.972], [3.323, 3.436, 19.911], [6.974, 9.568, 19.797], [1.588, 0.132, 22.455], [7.667, 10.342, 18.02], [5.089, 5.382, 22.458], [5.088, 9.262, 23.931], [8.588, 0.132, 22.457], [6.839, 3.966, 21.974], [4.855, 5.192, 20.284], [5.091, 6.427, 18.625], [1.587, 9.262, 23.928], [7.574, 2.649, 18.369], [5.904, 8.363, 18.532], [3.339, 9.216, 21.973], [10.339, 2.717, 23.558], [0.135, 3.682, 19.851], [1.588, 5.382, 22.458], [1.588, 6.821, 23.982], [4.297, 5.862, 14.174], [5.441, 4.273, 17.828], [5.764, 10.062, 16.224], [5.358, 7.406, 13.703], [5.964, 0.656, 13.545], [7.495, 1.673, 16.002], [5.768, 1.173, 15.342], [5.091, 2.556, 20.073], [1.765, 7.372, 13.936], [8.872, 1.994, 13.031], [8.371, 7.694, 17.16], [10.457, 4.993, 14.303], [3.789, 1.315, 15.199], [5.349, 4.306, 13.456], [6.418, 2.869, 12.332], [10.186, 4.434, 16.063], [9.904, 0.189, 15.925], [4.068, 8.608, 14.327], [1.788, 9.864, 14.815], [5.578, 8.161, 11.947], [3.308, 7.652, 19.352], [8.92, 1.2, 17.477], [6.722, 8.334, 16.648], [10.027, 2.288, 18.542], [6.995, 3.675, 16.697], [3.292, 9.471, 19.695]]}, "structure_after_r2SCAN": {"cell_angstrom": [10.5, 10.5, 29.0], "elements": "O O Si O O O O O O O Si O O O Si Si O O Si Si O O Si Si O O Si O Si Si O Si Si Si Si Si O Si Si O Si O Si O O O O O Si O O O O O O Si O O O O O O O Si O O Si O O O O O Hf O O Hf O O O O O Hf Hf Hf O Hf O O O O Hf O O O Hf O O Hf Hf O O O O O O O Hf O O O Hf Hf Hf O O O O O O O O Hf O O O Hf Hf Hf O Hf O Hf O O Hf O O O O Hf Hf Hf O O O O Ta O O Ta O O O O O O Mg O Ta O O O O O Ta Ta O Mg Ta", "tags": "0101110100101101000010010111110001110000000001010000111101111101111110002112122122111122222122111122112112122111211221212211211212222112112212211111111111111111111111111", "positions_angstrom": [[8.918, 8.432, 8.196], [0.846, 8.566, 10.859], [9.775, 1.052, 6.962], [6.896, 9.436, 9.487], [8.983, 9.292, 10.759], [5.361, 0.529, 10.806], [4.837, 8.443, 7.794], [1.449, 1.811, 13.856], [6.283, 1.078, 8.41], [0.777, 1.049, 6.375], [5.28, 1.272, 12.198], [5.702, 6.305, 5.366], [0.489, 0.585, 10.959], [5.161, 6.618, 9.841], [7.134, 6.383, 6.238], [3.029, 1.972, 13.947], [3.78, 4.45, 5.111], [2.109, 9.531, 5.25], [1.842, 8.138, 6.092], [5.511, 2.351, 7.764], [8.731, 4.933, 16.427], [2.535, 3.349, 7.064], [4.111, 5.93, 5.761], [7.84, 2.548, 11.76], [6.579, 3.515, 7.541], [3.363, 3.563, 14.138], [0.453, 1.56, 9.704], [2.998, 8.977, 12.176], [10.361, 9.678, 11.454], [8.182, 8.472, 9.646], [4.159, 5.885, 7.385], [8.142, 3.76, 7.264], [2.794, 3.078, 8.634], [2.773, 8.625, 13.74], [1.718, 5.408, 10.519], [9.51, 4.235, 10.138], [8.94, 2.442, 6.663], [2.239, 0.499, 5.948], [9.228, 8.556, 6.605], [8.087, 7.658, 5.836], [5.133, 6.892, 8.228], [8.111, 5.044, 6.238], [3.501, 2.99, 5.8], [4.367, 2.756, 8.833], [4.866, 2.257, 6.29], [8.356, 4.012, 11.282], [2.849, 6.98, 5.443], [6.187, 5.721, 12.33], [3.508, 9.333, 8.123], [3.264, 0.193, 7.229], [6.653, 6.576, 7.78], [2.259, 8.384, 7.66], [7.656, 7.095, 10.361], [-0.047, 2.95, 10.296], [2.05, 4.846, 11.984], [2.441, 8.418, 10.764], [0.204, 7.961, 6.148], [2.36, 4.411, 9.416], [7.775, 1.419, 10.57], [10.796, 4.871, 17.864], [10.168, 9.872, 13.025], [3.752, 1.609, 12.526], [8.663, 4.085, 8.774], [6.654, 0.474, 9.839], [3.243, 9.384, 9.712], [0.067, 5.474, 10.265], [6.206, 6.828, 11.094], [1.933, 1.803, 9.119], [2.501, 6.838, 10.372], [9.102, 10.183, 6.353], [2.8, 1.732, 5.017], [9.939, 0.973, 8.582], [10.652, 7.766, 23.279], [3.777, 5.756, 17.2], [8.922, -0.123, 20.119], [7.151, 2.518, 23.282], [3.096, 9.863, 17.731], [1.904, 3.811, 23.653], [3.651, 1.042, 21.892], [3.292, 3.004, 17.661], [10.65, 9.017, 21.696], [3.651, 2.516, 23.279], [9.129, 6.199, 18.396], [1.96, 6.167, 17.978], [5.795, 3.133, 15.1], [4.091, 3.998, 16.25], [8.902, 1.372, 23.706], [3.651, 6.293, 21.894], [7.152, 6.292, 21.893], [8.9, 9.061, 23.654], [8.902, 5.18, 22.181], [0.489, 7.153, 19.064], [10.652, 6.295, 21.89], [1.9, 1.37, 23.704], [1.455, 9.558, 16.548], [9.985, 2.514, 15.758], [1.988, 2.315, 20.076], [10.436, 8.98, 19.65], [3.652, 7.767, 23.281], [5.401, 1.37, 23.705], [1.521, 7.666, 16.718], [7.194, 8.179, 14.498], [10.651, 1.044, 21.893], [2.053, 4.907, 19.783], [1.903, 4.794, 15.975], [5.402, 6.62, 23.706], [2.109, 5.314, 13.893], [7.15, 9.016, 21.697], [10.65, 3.768, 21.699], [10.584, 10.056, 17.998], [6.917, 3.688, 19.426], [10.137, 1.071, 14.029], [7.153, 7.765, 23.28], [1.897, 9.778, 20.084], [5.996, 6.853, 16.173], [5.397, 3.811, 23.654], [8.898, 3.812, 23.656], [8.65, 7.856, 19.612], [7.152, 1.043, 21.894], [5.293, 10.012, 19.989], [8.904, 6.62, 23.706], [5.401, -0.07, 22.181], [9.104, 4.614, 19.962], [7.27, 5.667, 18.717], [3.651, 3.767, 21.696], [3.668, 3.262, 19.636], [7.262, 9.336, 19.556], [1.9, -0.069, 22.178], [7.9, 10.075, 17.722], [5.401, 5.181, 22.181], [5.4, 9.061, 23.654], [8.9, -0.068, 22.18], [7.151, 3.766, 21.698], [5.162, 5.019, 19.959], [5.407, 6.249, 18.235], [1.899, 9.061, 23.652], [7.854, 2.488, 18.076], [6.196, 8.153, 18.278], [3.651, 9.015, 21.696], [10.651, 2.516, 23.282], [0.464, 3.489, 19.611], [1.9, 5.181, 22.181], [1.9, 6.62, 23.706], [4.445, 5.73, 14.265], [5.766, 4.218, 17.471], [5.858, 9.965, 16.14], [5.64, 7.242, 13.864], [6.002, 0.476, 13.422], [7.68, 1.435, 15.763], [5.888, 1.032, 15.21], [5.446, 2.408, 19.766], [1.988, 7.231, 13.796], [8.696, 2.025, 13.001], [8.717, 7.59, 16.921], [10.629, 4.888, 14.162], [3.902, 1.32, 15.165], [5.324, 4.181, 13.337], [6.186, 2.7, 12.155], [10.412, 4.306, 15.904], [10.083, 0.064, 15.755], [4.302, 8.442, 14.308], [2.07, 9.738, 14.65], [5.725, 8.04, 12.082], [3.577, 7.428, 19.076], [9.151, 1.045, 17.3], [7.113, 8.379, 16.428], [10.313, 2.078, 18.356], [7.308, 3.504, 16.398], [3.592, 9.254, 19.422]]}, "run_times": ["melt and quench of 2 cells with the learned potential PET-MAD, 64 runs (169 atoms): 2,224 to 4,476 s each on 4 vCPUs (AMD EPYC, Intel Xeon).", "r²SCAN relaxation, 128 runs (169 atoms): 119 to 1,225 s each on 16 vCPUs (AMD EPYC, Intel Xeon).", "HSE06 single point, 4 runs (169 atoms): 440 to 830 s each on 16 vCPUs (AMD EPYC, Intel Xeon)."]}